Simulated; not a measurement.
{"series": "A molecule breaks one of a surface atom's bonds (the etchant: H₂O₂; the proton's relay: none; the surface: Si(111), with one H on each top Si atom; the site: 1; the atom's end groups at first: (OH); the kind of bond: one to the solid; the earlier steps' gas: H₂O)", "what_changes": "the number of earlier steps on that atom", "about": "These values are gathered from the members' own records, and the series may have further members that aren't given here. A pair of members is compared in the methods that have both. The methods disagree on it if two put it in opposite orders, each by more than any stated margin, and it's otherwise too close to tell if one is within that margin. Signs are counted likewise. A percentage is null where the mean size is within the margin. Agreement between methods doesn't show that they're right.", "quantities": [{"quantity": "the reaction energy, in eV", "methods_and_checks": ["Plane-wave PAW DFT on slabs in VASP 6.6.1, with no zero-point terms. A learned potential proposed the structures, r²SCAN+rVV10 converged them, and any other method is a single point on those. Where 17 saddles from the same search were set against experiments, mostly for small molecules on silicon and metals, r²SCAN+rVV10's energy from the gas was off by 0.38 eV on average (70% of their mean size), and too low in 16. Against seven measured activation energies of eliminations from silanes, halodisilanes and germanes in the gas, r²SCAN+rVV10 with zero-point terms was off by 0.18 eV on average (8%), and missed our mark on the changes between like reactions (0.28 eV off, or about 100% of their mean size). On those molecules ωB97M-V (7%) and CCSD(T) (5%) met our marks. The highest step of one atom's removal didn't predict the measured activation energies of eight whole etches of Si and SiO₂, and missed our mark. Three of those, all by halogens or their atoms, had a stage for which no path to a stable product was found, and the other five were off by 0.8 eV on average (about 80%). These checks, and any counts of repeated searches, are from calculations in our DFT code, another code. The quickest 26 of 28 steps that were searched afresh in both codes had the same sort of outcome, though in one a search found only a part of the path. Their r²SCAN+rVV10 barriers and other energies differed by a mean 0.018 eV (under 2%), and by at most 0.05 eV but for two reaction energies (0.13 and 0.28 eV), whose searches probably found different products. The other 2 weren't compared. RPBE has no dispersion term, so can put a state that dispersion binds, as it does a large adsorbed molecule, far too high. The methods' agreement is therefore also counted without it."], "members": [{"member": "0, (*Si)₃Si(OH), bond to *Si (a back bond)", "note": "Its own record lists a doubt. A search for the etchant's first reaction there has a record of its own.", "r²SCAN+rVV10": -3.84, "HSE06-D3(BJ)": -3.64, "rev-vdW-DF2": -3.52, "RPBE": -2.54}, {"member": "2, (*Si)Si(OH)₃, bond to *Si (a back bond)", "note": "Its own record lists a doubt. A search for the etchant's first reaction there has a record of its own. Earlier steps left its group in a pit, and the value includes the relief of any strain there.", "r²SCAN+rVV10": -5.25, "HSE06-D3(BJ)": -5.0, "rev-vdW-DF2": -4.86, "RPBE": -5.26}], "agreement": {"margin": 0.03, "all methods but RPBE": {"on_each_member's_sign": {"agree": 2, "disagree": 0}, "on_each_pair's_order": {"agree": 1, "disagree": 0}}, "all methods": {"on_each_member's_sign": {"agree": 2, "disagree": 0}, "on_each_pair's_order": {"agree": 1, "disagree": 0}}, "HSE06-D3(BJ) against r²SCAN+rVV10": {"on_each_member's_sign": {"agree": 2, "disagree": 0}, "on_each_pair's_order": {"agree": 1, "disagree": 0}, "mean_difference": 0.225, "mean_absolute_difference_as_percent_of_the_mean_size": 5.0, "mean_absolute_difference_in_changes_between_members_as_percent_of_their_mean_size": 3.5}, "rev-vdW-DF2 against r²SCAN+rVV10": {"on_each_member's_sign": {"agree": 2, "disagree": 0}, "on_each_pair's_order": {"agree": 1, "disagree": 0}, "mean_difference": 0.355, "mean_absolute_difference_as_percent_of_the_mean_size": 7.8, "mean_absolute_difference_in_changes_between_members_as_percent_of_their_mean_size": 5.0}, "RPBE against r²SCAN+rVV10": {"on_each_member's_sign": {"agree": 2, "disagree": 0}, "on_each_pair's_order": {"agree": 1, "disagree": 0}, "mean_difference": 0.645, "mean_absolute_difference_as_percent_of_the_mean_size": 14.4, "mean_absolute_difference_in_changes_between_members_as_percent_of_their_mean_size": 92.9}}}]}